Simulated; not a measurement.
{"formula": "Sc4RhPd2Ag", "space_group": "R-3m", "property": "Bader charges", "method": {"name": "r²SCAN, with Bader's analysis of the density", "program": "our DFT code", "known_error": "In our tests on over 100 crystals, our DFT code's and VASP's mean charges of an element differed by 0.01 e in the median, and by about 0.3 e at most, in perchlorates, where our DFT code's match a calculation with all the electrons."}, "notes": ["A Bader charge is not an oxidation state: in a salt it's usually smaller, and in an alloy it also counts how the atoms share the space.", "Our own script averages the atoms' charges, and gives any maximum of the density on a bond between two like atoms of a non-metal or metalloid to those atoms.", "Electrons between the atoms, as in an electride, count as an atom's unless the density has a maximum there."], "structure": {"cell": {"a": 4.667, "c": 22.96}, "sites": [["Sc", "6c", 0, 0, 0.1202], ["Sc", "6c", 0, 0, 0.3714], ["Rh", "3a", 0, 0, 0], ["Pd", "6c", 0, 0, 0.2506], ["Ag", "3b", 0, 0, 0.5]], "relaxed_in": "r²SCAN", "starting_structure": "a calculated one from the Alexandria database"}, "values": {"mean_charges_e": {"Sc": 1.58, "Rh": -1.83, "Pd": -1.64, "Ag": -1.22}, "mean_basin_volumes_Å3": {"Sc": 11.0, "Rh": 25.4, "Pd": 25.3, "Ag": 24.5}}, "ground_state": {"method": "r²SCAN", "program": "our DFT code", "energy_above_hull_meV_per_atom": 8, "magnetic_order": "none"}, "run_times": {"this_property": ["Our DFT code, r²SCAN single point with Bader charges (8 atoms, 784 k-points): 21 s on 4 vCPUs (AMD EPYC)."]}}